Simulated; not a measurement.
{"formula": "NiMn0.5Cu0.5F6", "space_group": "R-3", "property": "random alloy", "of": {"alloy": "NiMn1-xCuxF6", "x": 0.5}, "method": {"name": "r²SCAN+U (U = 2.4 eV on Ni and 1.7 eV on Mn) on a special quasirandom cell of 128 atoms, at 0 K and without the entropy of mixing", "program": "The DFT code, and icet 4.0 for the arrangement", "known_error": "We have no test on such alloys, and in our tests on eight alloys of two metals, the mixing energy missed the measured or fitted one by 17 meV per atom on average, and by 48 in Cu–Au."}, "notes": ["In our tests two codes' mixing energies differed by up to 1.3 meV per atom, which here would be 0.04 eV in the interaction parameter.", "r²SCAN+U can choose the wrong magnetic order for an end member, or give one to a crystal that really has none.", "The distances are means over each shared site's 6 nearest atoms.", "The formation energy is relative to Ni's fitted energy, fcc Cu, Mn's fitted energy and F₂'s fitted energy."], "caution": "Some of these results are doubtful; see the notes after them.", "structure": {"cell": {"a": 4.898, "c": 13.122}, "sites": [["Ni", "3a", 0, 0, 0], [{"Mn": 0.5, "Cu": 0.5}, "3b", 0, 0, 0.5], ["F", "18f", 0.0098, 0.3768, 0.2481]], "relaxed_in": "r²SCAN+U", "starting_structure": "one between the relaxed NiMnF6 and CuNiF6, both begun in the structure of NiMnF6, which is a calculated one from the Materials Cloud three-dimensional crystals database, as copied in the data set Massive Atomic Diversity"}, "values": {"mixing_energy_meV_per_atom": 13.3, "interaction_parameter_eV_per_shared_site": 0.425, "formation_energy_eV_per_atom": -2.089, "net_spin_moment_μB_per_atom": 0.37, "mean_sizes_of_spin_moments_in_atomic_spheres_μB": {"Ni": 1.92, "Cu": 1.14, "Mn": 2.55, "F": 0.05}, "density_g_per_cm3": 4.24, "volume_Å3_per_atom": 11.36, "volume_above_vegards_law_percent": 0.1, "mean_nearest_neighbour_distances_Å": {"Mn–F": 1.82, "Cu–F": 1.88}}, "ground_state": {"method": "r²SCAN+U", "program": "dft", "energy_above_hull_meV_per_atom": 24}, "notes_on_the_results": {"notes": ["Those differ slightly, which adds to the error of any difference between the runs, and can by itself fail a check.", "The cell has no gap in r²SCAN+U, so HSE06 wasn't run.", "Among measured and predicted phases the hull is of NiMnF6 (R-3), CuF3 (R-3c) and NiF3 (R-3), and lies 11 meV per atom below the end members in this structure, from which the mixing energy is taken.", "The mixing energy takes the end members on the cell's own k-points, and would be 13.3 meV per atom with them on their usual meshes. In our tests on small cells of metals, the k-points left errors of up to 4 meV per atom in the mixing energy.", "The cell's spins were started in the ferromagnetic order that was found for NiMnF6, but any on Cu as they lie in CuNiF6, with its ions' orbitals filled as in the end members. No other start was tried, so a lower state may exist, and a real alloy's spins may be disordered. The mixing energy is taken from each end member's own lowest state, which for CuNiF6 is ferrimagnetic.", "Of its spins, 8 of the 8 on Cu ended against the net moment, and none had turned over.", "The cell comes out as a metal with its U, which suits insulators: a U favours moments, and an order of charges or orbitals that would open a gap can be missed.", "The structure is the supercell's average, in NiMnF6's symmetry, and the atoms lie up to 0.11 Å from its sites. A learned potential took the relaxation's first steps, and DFT finished it."]}, "run_times": {"this_property": ["r²SCAN+U single point, 8 runs: from 3 s (8 atoms, 100 k-points, light settings) to 14 s (8 atoms, 8×8×8 k-mesh, spin-polarised) on 4 vCPUs, summing to 54 s.", "r²SCAN+U single point, 9 runs (spin-polarised): from 7 s (16 atoms, 64 k-points, light settings) to 38 s (32 atoms, 128 k-points) on 16 vCPUs (AMD EPYC), summing to 2.6 min.", "r²SCAN+U relaxation (8 atoms, 98 k-points, spin-polarised, 7 steps): 12 s on 4 vCPUs (AMD EPYC).", "r²SCAN+U relaxation, 3 runs (spin-polarised): from 14 s (16 atoms, 60 k-points, 5 steps) to 17 s (16 atoms, 60 k-points, 6 steps) on 16 vCPUs (AMD EPYC), summing to 47 s.", "r²SCAN+U single point with band energies, 2 runs (8 atoms, 8×8×8 k-mesh, spin-polarised): 7 s (bands at 146 k-points) and 8 s (bands at 38 k-points) on 16 vCPUs (AMD EPYC).", "r²SCAN+U single point with band energies (8 atoms, 8×8×8 k-mesh, bands at 15 k-points, spin-polarised): 19 s on 4 vCPUs (AMD EPYC).", "The learned potential PET-OMat, first guess at the structure, which DFT may not use (8 atoms): 10 s on 4 vCPUs (Intel Xeon).", "r²SCAN+U single point, 15 runs: from 6 s (8 atoms, 100 k-points, light settings) to 23 s (8 atoms, 100 k-points, spin-polarised) on 4 vCPUs (AMD EPYC), summing to 3.1 min.", "r²SCAN+U single point, 9 runs (spin-polarised): from 8 s (16 atoms, 64 k-points, light settings) to 45 min (128 atoms, 4×4×4 k-mesh) on 16 vCPUs (AMD EPYC), summing to 66 min.", "r²SCAN+U search for the lowest filling of the orbitals, 2 runs (8 atoms, 3×3×3 k-mesh, spin-polarised, light settings): 5 s to 1.8 min each on 4 vCPUs (AMD EPYC).", "r²SCAN+U relaxation, 3 runs: from 7 s (8 atoms, 432 k-points, 2 steps) to 8.8 min (128 atoms, 8 k-points, spin-polarised, 5 steps) on 16 vCPUs (AMD EPYC), summing to 9.1 min.", "r²SCAN+U relaxation, 2 runs (8 atoms, 100 k-points): 11 s (8 steps) and 13 s (spin-polarised, 7 steps) on 4 vCPUs (AMD EPYC).", "r²SCAN+U single point (8 atoms, 100 k-points, spin-polarised): 13 s on 4 vCPUs (AMD EPYC).", "r²SCAN+U single point with band energies (8 atoms, 432 k-points, bands at 148 k-points, spin-polarised): 10 s on 16 vCPUs (AMD EPYC).", "r²SCAN+U single point with band energies (8 atoms, 432 k-points, bands at 26 k-points, spin-polarised): 16 s on 4 vCPUs (AMD EPYC).", "The learned potential PET-OMat, relaxations of the shaken end members, with the choice of their supercell (128 atoms): 52 s on 4 vCPUs (AMD EPYC).", "icet and the learned potential PET-OMat, search for a special quasirandom structure, and its relaxation to start DFT from (128 atoms): 65 s on 4 vCPUs (AMD EPYC).", "r²SCAN+U relaxation, unconverged (128 atoms, 8 k-points, spin-polarised, 6 steps): 23 min on 16 vCPUs (AMD EPYC).", "Together these used 28 vCPU-hours.", "Its runs, timed or not, include those on its pure end members."]}}